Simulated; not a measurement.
{"what": "the N 1s, Si 2p and O 1s XPS lines at a defect", "defect": "a dangling bond on Si, backed by three Si", "passivant": "N in place of the Si", "place": "0.7 Å into the Si from interface 2, the lower (001) face of Si under HfO₂", "stack": "HfO₂ on Si(001)", "series": ["XPS lines: one dangling bond's passivants (at H124, a dangling bond on Si, backed by three Si) in a stack of HfO₂ on Si(001), by the passivant", "XPS lines: N in place of the Si on the dangling bonds in a stack of HfO₂ on Si(001)"], "model": "The clean cell has 237 atoms and is 10.9 × 10.9 Å in the plane. It repeats 17 Å of Si and 14 Å of amorphous HfO₂, with no vacuum. The cell is a periodic stack of 17 Å of Si(001), at its own r²SCAN lattice in the plane, and 14 Å of amorphous HfO₂, of about 10.0 g/cm³. The channel's two faces have 24 Si–O and 4 Si–H bonds, and 2 Si–Si between their own atoms. The film has just enough oxygen to close every shell. The learned potentials NEP89 and PET-MAD melted the film and cooled it over about 160 ps, with restraints that kept the faces' chosen bonds, the layers and a small dipole, and kept it from crystallising. It was chosen from several such quenches for a clean gap and a weak field in the channel, in r²SCAN. r²SCAN made and undid 24 defects in it, to let it settle, and relaxed its atoms and its period. A real interface has many local structures, and this is only one model.", "method": "XPS binding energies by ΔSCF in VASP 6.6.1, with plane waves to 420 eV and PAW potentials, in the screened hybrid HSE06, the meta-GGA r²SCAN and the GGA PBEsol, each self-consistent. A binding energy is the total energy with one core electron taken from one atom, less the ground state's, with the atoms held. The valence electrons relax about the hole. The hole is spherical and has no spin, and the other core electrons are frozen, so there are no multiplets, spin–orbit splittings, satellites or widths. The structures were relaxed beforehand in our DFT code's HSE06. The runs have the one k-point (¼, ¼, ¼). The electron leaves the cell, and the hole's periodic images are removed by this study's own solution of Komsa and Pasquarello's model, with the layers' calculated optical permittivities. That leaves a lone hole at its nearest interface, with the thick layer on each side going on for ever, and with any layer of under 8.5 Å between them as it is. No layer has free carriers. The defect has the lowest form that a search found near its site, from starts that were built by rule or proposed by learned potentials. It's named as it was built, and its bonds show what it became. Only a few of the added and near atoms have a hole. Most near ones were picked for a bond to an added atom or for the largest change of their potential in our DFT code, so they aren't typical. Each charge has the spin that a search for lower electronic states found in our DFT code, and keeps it with the hole. Of the charges that stayed at the defect, those given are up to three that HSE06 has lowest as the Fermi level crosses the gap of Si, with the one at its top, and the neutral one of a bare O vacancy. None under −4 was tried, and those over +4 only for some impurities and added protons. The defect's own images are removed by that model too, with static permittivities, and its cell is lined up with the clean stack at the far atoms. The PAW files are H, Hf_sv_GW, N, O and Si_GW. VASP's warning from BRMIX comes once, as a charged cell's run starts from neutral atoms' densities, and is harmless there. Where mixing didn't settle, a run went on by direct minimisation, and any error from FEXCP is that first try's.", "known_errors": "Against measurements, this study's HSE06 values (r²SCAN's at metals) were off on average by 0.32 eV (28.4%) in 55 shifts of atoms at interfaces or defects (with the right sign in 50 of the 51 of 0.3 eV or more), 0.33 eV (12.1%) in 16 shifts between layers (with the right sign in 16 of the 16 of 0.3 eV or more) and 0.42 eV (42% of a typical shift of 1 eV) in 38 lines counted from another element's or from a metal's Fermi level. Our marks are 25% with nine right signs in ten for each of the first two groups, and 0.5 eV for the third. By those, the first misses. Without GeO₂'s values, whose miss led us to change Ge's PAW file, the first group was 0.29 eV (26.6%) off, and the first misses. 49 more measured values have no calculated one. A measured peak's assignment to a bonding is itself often inferred, and some were measured on another shell, as Ga's and Ge's 3d. Of the shifts in the first two groups, Si's 36 were 0.20 eV (10.8%) off; O's 12 were 0.50 eV (32.1%) off. As a test of the frozen core, HSE06's shifts between gas molecules were set against all-electron ΔSCF in PySCF: N 1s was, on average over 5 shifts, 0.07 eV (2%) off; Si 2p was, on average over 5 shifts, 0.26 eV (12%) too large; O 1s was, on average over 15 shifts, 0.02 eV (1%) off. In r²SCAN, a cell of twice the area moved six shifts in three clean stacks by up to 0.04 eV (4% of a shift of 1 eV), and a 4 × 4 mesh of k-points by up to 0.01. A shift between two layers includes this model's interface dipole. Its error can only be judged from the band offsets, which have the functional's own error too. In our DFT code's HSE06 its barrier for holes from Si into amorphous HfO₂, as a mean over its interfaces, is 0.20 eV (8%) under the median of 6 laboratories' measurements, which span 0.6 eV. Over this study's defects the size checks average 0.02, 0.03 and 0.07 eV at charges 0, ±1 and ±2 (about 9, 3 and 6% of the initial-state changes), though far-reaching forms have none. At ±3 and ±4, where few have one, the correction for the defect's images averages 0.4 eV (25%). No higher charge has one, so those are the least sure. ", "conventions": "A shift is positive where the binding energy is higher, and counts from a layer's mean line in the clean stack: Si 2p from that of the Si and O 1s from that of the amorphous HfO₂. A mean line is that of the layer's regular inner atoms, with their mean initial state and the mean screening of up to three of them. A shift's initial-state part is that of the core's Kohn–Sham level in the ground state, and its final-state part is the rest, which comes from how the hole is screened. Each binding energy is calculated as a difference from the same line in a gas, and put on an absolute scale by the measured N 1s at 405.56 eV in NH₃ (as given in Huang, J. Chem. Theory Comput., 20, 7990, 2024), Si 2p at 107.3 eV in SiH₄ (as given in Ozaki, arXiv:1607.05544, 2016) and O 1s at 539.9 eV in H₂O (as given in Huang, J. Chem. Theory Comput., 20, 7990, 2024). A shift uses no measured value. The valence edge of Si is its bulk's, at the layer's middle in the clean stack, in each functional's own bands, and a crystal's includes spin–orbit coupling. Its distance from this cell's last filled level is our DFT code's, with r²SCAN's for PBEsol. A measurement from the Fermi level is higher by that level's height over the edge. An IAO charge is an atom's charge in our DFT code's intrinsic atomic orbitals, in HSE06, without the hole. Atoms keep their numbers in the clean stack. A depth counts from the plane that divides two layers, which an interface's own atoms can lie on either side of. Interface 1 is the upper (001) face of Si under HfO₂. Interface 2 is the lower (001) face of Si under HfO₂. Added atoms follow the last. A change is an atom's binding energy with the defect, less its own in the clean stack. Places in Å count from the defect's centre, with z across the layers.", "mean_lines_of_the_clean_stack": [{"line": "Si 2p", "layer": "Si", "inner_atoms": 72, "of_which_a_hole_counts_in_the_mean": 1, "shift_eV": "the zero", "Si 2p binding energy from the valence edge of Si, eV": {"HSE06": 99.17, "r²SCAN": 99.31, "PBEsol": 99.63}, "standard_deviation_of_their_initial_state_shifts_in_PBEsol_eV": 0.08, "slope_of_the_layer's_initial_state_shifts_along_z_in_PBEsol_eV_per_nm": 0.1, "part of the line that is screening by the other layers, in the continuum model, eV": 0.02}, {"line": "O 1s", "layer": "amorphous HfO₂", "inner_atoms": 57, "of_which_a_hole_counts_in_the_mean": 3, "shift_eV": "the zero", "O 1s binding energy from the valence edge of Si, eV": {"HSE06": 529.99, "r²SCAN": 530.26, "PBEsol": 530.58}, "standard_deviation_of_their_initial_state_shifts_in_PBEsol_eV": 0.27, "slope_of_the_layer's_initial_state_shifts_along_z_in_PBEsol_eV_per_nm": 0.28, "part of the line that is screening by the other layers, in the continuum model, eV": -0.06}], "the_same_atoms_in_the_clean_stack": [{"atom": "Si7", "place": "0.7 Å into the Si from interface 2", "bonds_angstrom": {"O125": 1.616, "Si15": 2.333, "Si10": 2.375, "Si6": 2.409}, "iao_charge": 0.61, "Si 2p shift, eV": {"HSE06": 0.59, "r²SCAN": 0.6, "PBEsol": 0.52}, "parts_of_PBEsol's_shift_eV": {"initial_state": 0.24, "final_state": 0.28}}, {"atom": "O123", "place": "1.0 Å into the amorphous HfO₂ from interface 2", "bonds_angstrom": {"Si5": 1.66, "Hf169": 2.172, "Hf211": 2.484}, "bond_angles_degrees": [91, 127, 131], "iao_charge": -0.88, "O 1s shift, eV": {"HSE06": 0.78, "r²SCAN": 0.79, "PBEsol": 0.67}, "parts_of_PBEsol's_shift_eV": {"initial_state": 0.77, "final_state": -0.1}}], "with_the_defect": [{"charge": "0", "net_spin_moment_mu_B": 0, "Fermi levels at which our DFT code's HSE06 has it lowest of the charges that stayed at the defect, in eV over the valence edge of Si where that layer comes nearest, in a gap of 1.13 eV": [0.0, 1.13], "place": "1.2 Å into the Si from interface 2", "new_bonds_angstrom": {"Si7–N238": 1.84, "Si13–N238": 1.83, "Si14–N238": 1.83}, "broken_bonds_angstrom": {"O123–Hf211": 3.13}, "atoms_with_a_hole": [{"atom": "N238", "which": "added", "place": "1.2 Å into the Si from interface 2", "bonds_angstrom": {"Si13": 1.827, "Si14": 1.833, "Si7": 1.84}, "bond_angles_degrees": [115, 117, 120], "iao_charge": -0.99, "N 1s binding energy from the valence edge of Si, eV": {"HSE06": 396.84, "r²SCAN": 397.03, "PBEsol": 397.34}}, {"atom": "Si7", "which": "bonded to the added N", "place": "0.8 Å into the Si from interface 2", "bonds_angstrom": {"O125": 1.622, "N238": 1.84, "Si15": 2.411, "Si10": 2.439}, "iao_charge": 0.94, "Si 2p shift, eV": {"HSE06": 1.22, "r²SCAN": 1.25, "PBEsol": 1.09}, "parts_of_PBEsol's_shift_eV": {"initial_state": 0.7, "final_state": 0.39}, "change_eV": {"HSE06": 0.63, "r²SCAN": 0.64, "PBEsol": 0.57}, "parts_of_PBEsol's_change_eV": {"initial_state": 0.46, "final_state": 0.11}}, {"atom": "O123", "which": "4.0 Å from the defect's centre", "place": "0.8 Å into the amorphous HfO₂ from interface 2", "bonds_angstrom": {"Si5": 1.638, "Hf169": 2.02}, "bond_angles_degrees": [140], "iao_charge": -0.86, "O 1s shift, eV": {"HSE06": 0.29, "r²SCAN": 0.33, "PBEsol": 0.25}, "parts_of_PBEsol's_shift_eV": {"initial_state": 0.31, "final_state": -0.06}, "change_eV": {"HSE06": -0.49, "r²SCAN": -0.46, "PBEsol": -0.42}, "parts_of_PBEsol's_change_eV": {"initial_state": -0.46, "final_state": 0.04}}], "near_atoms_angstrom": {"N238": [0.0, 0.0, 0.0], "Si13": [-0.67, -1.57, 0.64], "Si14": [1.58, 0.66, 0.65], "Si7": [-1.23, 1.29, -0.47], "O125": [-1.24, 1.45, -2.08], "Si24": [0.63, 2.22, 2.08], "Si21": [-2.2, -0.63, 2.11], "Si10": [-3.35, 0.72, 0.6], "Si15": [-0.7, 3.41, 0.55], "Si29": [-0.8, 0.8, 3.35], "Si22": [0.67, -3.2, 1.8], "Si17": [3.2, -0.7, 1.81], "Si5": [-1.82, -3.24, -0.7], "Si3": [3.31, 1.77, -0.62], "O123": [-2.28, -2.5, -2.08], "O121": [2.69, 2.21, -2.04], "Hf169": [-1.45, -1.67, -3.73]}, "PBEsol's initial-state changes of the near atoms' lines, with no hole, eV": {"Si13 2p": 0.43, "Si14 2p": 0.47, "Si7 2p": 0.46, "O125 1s": 0.06, "Si24 2p": -0.32, "Si21 2p": -0.34, "Si10 2p": -0.02, "Si15 2p": -0.05, "Si29 2p": -0.2, "Si22 2p": -0.08, "Si17 2p": -0.04, "Si5 2p": -0.26, "Si3 2p": 0.06, "O123 1s": -0.46, "O121 1s": -0.09, "Hf169 4f": -0.26}}], "agreement_of_the_functionals_on_the_changes": {"margin": 0.1, "all methods": {"on_each_atom's_sign": {"agree": 2, "disagree": 0}, "on_each_pair's_order": {"agree": 1, "disagree": 0}}, "r²SCAN against HSE06": {"on_each_atom's_sign": {"agree": 2, "disagree": 0}, "on_each_pair's_order": {"agree": 1, "disagree": 0}, "mean_difference": 0.02, "mean_absolute_difference_as_percent_of_the_mean_size": 3.6, "mean_absolute_difference_in_changes_between_atoms_as_percent_of_their_mean_size": 1.8}, "PBEsol against HSE06": {"on_each_atom's_sign": {"agree": 2, "disagree": 0}, "on_each_pair's_order": {"agree": 1, "disagree": 0}, "mean_difference": 0.005, "mean_absolute_difference_as_percent_of_the_mean_size": 11.6, "mean_absolute_difference_in_changes_between_atoms_as_percent_of_their_mean_size": 11.6}}, "median minutes for one hole on 32 CPUs, with each functional starting from the last one's orbitals": {"PBEsol": 6.3, "r²SCAN": 6.9, "HSE06": 34.8}, "run_times": ["single points of the ground state in VASP, in PBEsol, then r²SCAN, then HSE06, 2 runs (236 to 237 atoms): 3,259 to 3,601 s each on 32 vCPUs (AMD EPYC).", "single points with a core hole in VASP, in PBEsol, then r²SCAN, then HSE06, 9 runs (236 to 237 atoms): 2,179 to 3,751 s each on 32 vCPUs (AMD EPYC, Intel Xeon)."]}